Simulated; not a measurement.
{"material": "amorphous SiO₂/largely crystalline HfO₂ with an oxide layer of 50% Dy and 50% Gd", "family": "dipole layers between amorphous silica and largely crystalline hafnia", "design": {"dopant": "Dy", "codopant": "Gd", "share": 50}, "added_cations_1e14_per_cm2": {"Dy": 3.63, "Gd": 3.63}, "method": "Learned potentials made this structure. NEP89 quenched the two films, and PET-MAD relaxed them, and then, with every mass set to 25 u, melted the middle of the stack at 5000 K, held it at 3200 K for 4.5 ps, cooled it to 1400 K in 9 ps and then to 100 K, and relaxed it. r²SCAN in VASP at 420 eV (PAW, Γ point, dipole correction) then relaxed it for up to 12 steps, towards 0.12 eV/Å. Atoms tagged 0 stayed where the potentials put them, and those tagged 2 moved as one body. A threshold shift is the vacuum step of a blank, which is the same stack with a layer of HfO₂, less this stack's. The learned potential is poor for open 4f shells, so it melted Y in place of Dy, and only the DFT relaxation tells the two apart. There Dy is trivalent, with its 4f electrons held in the core, so their levels are left out of the gap. The learned potential is poor for open 4f shells, so it melted Y in place of Gd, and only the DFT relaxation tells the two apart. There Gd is trivalent, with its 4f electrons held in the core, so their levels are left out of the gap. Our DFT code has no PAW file of Eu, Gd or Yb with 4f in the core, so VASP calculated these cells. The undoped ones are our DFT code's.", "check_against_measurements": "This method missed its check: for six elements, differences between mean shifts were 0.32 V off, where 0.25 was allowed and predicting no change gives 0.44. That supports a large change's direction, and not its size. The other quantities are unchecked. Measured with Dy alone, in other stacks: about −0.25 V from a 1 nm cap, of which an unknown share reached the interface (Van Elshocht et al., Journal of Vacuum Science and Technology B 27, 209, 2009). Measured with Gd alone, in other stacks: about −0.35 V from a cap of unknown dose, though +0.11 V without the gate's silicon overlayer (Caraveo-Frescas et al., Applied Physics Letters, 2012).", "limits": "There is no silicon channel, gate metal or fixed charge, and the layer was put at the interface by hand. The potentials have no explicit long-range electrostatics. PET-MAD's energies favour large dipoles more than r²SCAN's do, so it probably exaggerates differences between layers. The slab's free faces can set its gap. The melt's height is fixed by an assumed volume for each oxide, which the added thickness mostly repeats.", "note": "This is one small glass. Its step scatters from glass to glass by 0.6 to 1.2 V, depending on the layer, so only the mean of many is a prediction. A state's shares are of its weight inside VASP's PAW spheres, and another division would give other shares.", "caution": "Some of these results are doubtful; see the notes after them.", "zero_of_the_shifts": "The blank only adds HfO₂ to HfO₂, which should shift nothing, yet its vacuum step lies 0.26 ± 0.05 V from that of the stack with no layer, for an unknown cause. So the zero of these shifts is unsure by about that much, and those from the blank were mostly more negative than the measured ones.", "threshold_shift_of_all_cells_V": {"mean": -0.397, "standard_error": 0.07, "cells": 128, "mean_from_the_stack_with_no_layer": -0.133}, "r2SCAN": {"vacuum_step_hafnia_less_silica_eV": -0.902, "slab_gap_eV": 4.373, "highest_filled_state_shares": {"O": 0.89, "Si": 0.01, "Hf": 0.0, "Gd": 0.09, "Dy": 0.01}, "lowest_empty_state_shares": {"O": 0.15, "Si": 0.0, "Hf": 0.85, "Gd": 0.0, "Dy": 0.0}, "threshold_shift_V": 0.355, "largest_force_left_eV_per_angstrom": 0.373, "dopants": {"Dy": {"effective_coordination_number": 4.54, "oxygen_bond_angstrom": 2.235, "share_of_its_oxygens_on_Si": 0.6, "share_of_its_oxygens_on_Hf": 0.5}, "Gd": {"effective_coordination_number": 5.34, "oxygen_bond_angstrom": 2.287, "share_of_its_oxygens_on_Si": 0.67, "share_of_its_oxygens_on_Hf": 0.39}}, "Si_O_Si_bridges": 39, "oxygens_on_one_Si": 18, "O_O_bonds": 0}, "structure_from_the_learned_potentials": {"cell_angstrom": [10.5, 10.5, 29.0], "elements": "O O Si Si O O O O O Si O O O Si Si Si O O Si O Si O O Si O Si O Si O O O O O O O Si Si O Si O Si Si Si O O O Si Si O Si O O O O Si O O Si O O O O O O Si O O O O O Si O Hf O O O O Hf Hf Hf O O O O O Hf O Hf O Hf O O O O Hf Hf O O Hf O O O Hf Hf Hf O O O O Hf O O Hf O O Hf Hf O O O O O O O O Hf O Hf O O O O Hf O O O Hf Hf O Hf O O Hf O Gd O O O O Dy O Gd Dy Gd O O O Gd O Dy O Dy O O", "tags": "01011100010100111110101100111011011000000010000101000001101110110101001122121222111121212111222212121112122211222112112212211112111212212221121211111111111111111111", "positions_angstrom": [[4.548, 9.423, 6.176], [9.746, 3.626, 9.272], [1.286, 8.733, 8.785], [9.814, 4.625, 10.573], [1.767, 5.635, 14.452], [4.103, 2.037, 17.727], [8.358, 1.677, 8.346], [8.595, 7.397, 7.64], [8.01, 4.345, 7.452], [4.58, 6.54, 10.172], [7.079, 8.586, 5.687], [3.02, 1.101, 10.242], [4.397, 6.359, 8.563], [4.321, 5.8, 7.067], [5.61, 3.322, 14.117], [4.79, 1.627, 16.268], [8.316, 8.276, 10.024], [4.333, 7.593, 13.495], [9.386, 7.853, 13.167], [0.946, 1.65, 8.328], [9.296, 7.278, 9.106], [2.76, 8.645, 8.098], [3.71, 5.402, 11.037], [1.102, 5.118, 15.833], [8.089, 6.135, 5.46], [7.242, 4.876, 6.107], [5.847, 1.857, 13.45], [4.342, 1.815, 9.646], [5.033, 4.312, 12.953], [6.336, 0.711, 5.204], [5.83, 1.144, 9.537], [3.887, 7.849, 10.896], [6.229, 2.314, 7.244], [6.187, 8.795, 11.768], [10.154, 4.428, 15.456], [0.662, 1.818, 6.718], [0.393, 9.435, 6.11], [3.767, 2.085, 8.178], [6.037, 2.273, 5.646], [2.039, 2.406, 6.142], [8.977, 3.139, 7.915], [6.831, 1.205, 8.244], [1.413, 0.955, 9.805], [0.237, 0.528, 5.812], [6.647, 10.227, 7.623], [4.456, 2.57, 5.505], [3.451, 2.866, 6.761], [7.218, 7.7, 11.117], [1.895, 8.942, 5.669], [4.021, 3.929, 11.742], [9.952, 2.892, 6.633], [6.951, 3.549, 5.135], [3.434, 4.455, 7.043], [9.718, 8.455, 5.517], [8.378, 7.651, 6.052], [4.687, 3.118, 10.532], [0.79, 4.861, 11.258], [3.227, 8.516, 6.524], [0.295, 7.657, 12.458], [0.541, 1.566, 10.978], [9.119, 0.12, 19.368], [3.613, 6.975, 6.196], [3.907, 10.008, 12.57], [6.181, 6.573, 10.489], [6.135, 9.835, 6.126], [9.083, 5.925, 9.933], [0.512, 7.299, 8.962], [8.126, 7.111, 12.346], [0.296, 9.447, 7.724], [5.799, 5.492, 6.5], [4.593, 8.621, 12.242], [1.281, 9.81, 9.961], [1.423, 0.113, 22.336], [5.258, 8.867, 21.856], [6.396, 3.659, 20.288], [0.054, 0.117, 23.808], [1.202, 6.916, 20.04], [9.26, 1.863, 23.436], [1.422, 7.113, 22.334], [9.26, 8.861, 23.438], [3.984, 0.014, 19.43], [8.903, 5.35, 18.224], [0.99, 0.134, 20.254], [6.342, 5.261, 18.327], [5.303, 7.116, 23.815], [8.411, 8.483, 15.72], [8.114, 0.113, 23.864], [4.924, 5.346, 19.728], [2.535, 1.863, 22.052], [10.203, 5.44, 19.796], [9.158, 3.598, 20.134], [9.15, 7.205, 19.957], [0.055, 7.116, 23.809], [8.114, 3.614, 23.863], [4.007, 8.862, 23.44], [6.671, 7.113, 22.341], [3.925, 3.444, 19.901], [0.007, 5.369, 21.851], [2.427, 7.14, 18.293], [7.783, 1.863, 22.052], [6.332, 1.182, 16.22], [1.238, 8.864, 18.239], [7.742, 3.687, 18.727], [1.422, 3.613, 22.335], [5.245, 8.923, 19.754], [8.114, 7.112, 23.865], [5.303, 0.115, 23.813], [7.783, 5.364, 22.052], [9.102, 2.271, 17.895], [5.14, 1.768, 19.78], [7.785, 8.862, 22.052], [5.303, 3.615, 23.815], [4.007, 5.362, 23.441], [8.789, 0.115, 16.161], [1.157, 3.734, 19.831], [4.008, 1.862, 23.442], [7.642, 7.02, 18.421], [6.449, 7.139, 20.148], [0.008, 8.867, 21.852], [5.257, 5.368, 21.857], [3.638, 8.331, 17.173], [0.054, 3.614, 23.807], [2.862, 3.614, 23.863], [3.967, 7.272, 19.721], [1.322, 1.616, 14.323], [7.729, 0.32, 17.865], [1.273, 1.684, 18.057], [6.672, 0.112, 22.341], [6.376, 0.117, 20.315], [6.505, 9.116, 18.178], [6.686, 9.258, 15.005], [2.862, 0.113, 23.863], [2.559, 3.421, 18.341], [0.007, 1.868, 21.85], [2.536, 8.863, 22.048], [7.056, 7.113, 16.419], [9.259, 5.363, 23.437], [6.671, 3.614, 22.341], [5.256, 1.868, 21.857], [10.373, 1.812, 19.614], [1.1, 6.189, 17.069], [2.862, 7.113, 23.862], [10.294, 8.929, 19.608], [2.535, 5.363, 22.05], [3.339, 1.231, 13.65], [9.102, 2.366, 14.141], [6.666, 1.934, 18.519], [3.388, 5.28, 18.259], [3.808, 0.407, 15.773], [2.673, 10.413, 17.721], [4.438, 2.878, 15.233], [10.428, 2.207, 15.934], [5.144, 7.976, 15.575], [7.589, 0.715, 14.262], [1.782, 3.761, 16.494], [8.994, 9.325, 13.732], [2.79, 3.158, 12.429], [0.456, 2.781, 12.624], [9.045, 4.062, 11.908], [8.565, 4.74, 13.991], [6.774, 4.105, 14.852], [1.971, 6.383, 12.471], [9.008, 8.451, 17.711], [9.244, 6.97, 14.575]]}, "structure_after_r2SCAN": {"cell_angstrom": [10.5, 10.5, 29.0], "elements": "O O Si Si O O O O O Si O O O Si Si Si O O Si O Si O O Si O Si O Si O O O O O O O Si Si O Si O Si Si Si O O O Si Si O Si O O O O Si O O Si O O O O O O Si O O O O O Si O Hf O O O O Hf Hf Hf O O O O O Hf O Hf O Hf O O O O Hf Hf O O Hf O O O Hf Hf Hf O O O O Hf O O Hf O O Hf Hf O O O O O O O O Hf O Hf O O O O Hf O O O Hf Hf O Hf O O Hf O Gd O O O O Dy O Gd Dy Gd O O O Gd O Dy O Dy O O", "tags": "01011100010100111110101100111011011000000010000101000001101110110101001122121222111121212111222212121112122211222112112212211112111212212221121211111111111111111111", "positions_angstrom": [[4.548, 9.423, 6.176], [9.747, 3.641, 9.257], [1.286, 8.733, 8.785], [9.764, 4.689, 10.515], [1.766, 5.928, 14.54], [3.965, 1.862, 17.3], [8.358, 1.677, 8.346], [8.595, 7.397, 7.64], [8.01, 4.345, 7.452], [4.67, 6.598, 10.117], [7.079, 8.586, 5.687], [3.006, 1.198, 10.3], [4.397, 6.359, 8.563], [4.321, 5.8, 7.067], [5.666, 3.242, 13.932], [4.692, 1.393, 15.881], [8.412, 8.343, 10.006], [4.326, 7.626, 13.32], [9.572, 7.834, 12.904], [0.946, 1.65, 8.328], [9.323, 7.308, 9.073], [2.76, 8.645, 8.098], [3.794, 5.516, 11.012], [0.992, 5.014, 15.625], [8.089, 6.135, 5.46], [7.242, 4.876, 6.107], [5.851, 1.903, 13.042], [4.348, 1.854, 9.649], [5.17, 4.404, 12.875], [6.336, 0.711, 5.204], [5.829, 1.164, 9.542], [4.026, 7.962, 10.714], [6.229, 2.314, 7.244], [6.314, 8.798, 11.702], [10.142, 4.342, 14.957], [0.662, 1.818, 6.718], [0.393, 9.435, 6.11], [3.767, 2.085, 8.178], [6.037, 2.273, 5.646], [2.039, 2.406, 6.142], [8.977, 3.139, 7.915], [6.831, 1.205, 8.244], [1.41, 0.97, 9.795], [0.237, 0.528, 5.812], [6.647, 10.227, 7.623], [4.456, 2.57, 5.505], [3.451, 2.866, 6.761], [7.309, 7.693, 11.044], [1.895, 8.942, 5.669], [4.104, 4.048, 11.693], [9.952, 2.892, 6.633], [6.951, 3.549, 5.135], [3.434, 4.455, 7.043], [9.718, 8.455, 5.517], [8.378, 7.651, 6.052], [4.694, 3.201, 10.468], [0.735, 4.922, 11.198], [3.227, 8.516, 6.524], [0.449, 7.662, 12.145], [0.482, 1.558, 10.921], [9.052, 0.017, 18.904], [3.613, 6.975, 6.196], [4.067, 10.063, 12.327], [6.274, 6.58, 10.411], [6.135, 9.835, 6.126], [9.023, 5.945, 9.835], [0.512, 7.299, 8.962], [8.233, 7.032, 12.229], [0.296, 9.447, 7.724], [5.799, 5.492, 6.5], [4.689, 8.648, 12.094], [1.331, 9.825, 9.945], [1.335, 0.007, 21.71], [5.17, 8.761, 21.231], [6.319, 3.578, 19.692], [-0.033, 0.011, 23.183], [1.116, 6.889, 19.563], [9.172, 1.757, 22.81], [1.335, 7.007, 21.709], [9.172, 8.755, 22.813], [3.868, -0.061, 19.061], [8.768, 5.219, 17.603], [0.975, -0.011, 19.584], [6.242, 5.174, 17.748], [5.215, 7.01, 23.189], [8.416, 8.5, 15.305], [8.027, 0.007, 23.239], [4.856, 5.208, 19.169], [2.447, 1.757, 21.426], [10.184, 5.313, 19.091], [9.092, 3.551, 19.521], [9.089, 7.019, 19.352], [-0.032, 7.01, 23.184], [8.027, 3.508, 23.237], [3.92, 8.756, 22.814], [6.584, 7.007, 21.715], [3.857, 3.356, 19.357], [-0.08, 5.263, 21.226], [2.384, 6.994, 17.973], [7.695, 1.757, 21.427], [6.224, 0.942, 15.776], [1.108, 8.627, 17.625], [7.634, 3.594, 18.146], [1.335, 3.507, 21.71], [5.054, 8.774, 19.092], [8.026, 7.006, 23.24], [5.216, 0.009, 23.188], [7.696, 5.258, 21.426], [8.964, 2.127, 17.448], [5.029, 1.649, 19.217], [7.698, 8.756, 21.427], [5.216, 3.509, 23.189], [3.919, 5.256, 22.815], [8.722, 0.044, 15.768], [1.11, 3.612, 19.346], [3.92, 1.756, 22.816], [7.574, 6.865, 17.873], [6.348, 7.082, 19.514], [-0.079, 8.761, 21.227], [5.169, 5.262, 21.232], [3.721, 8.34, 17.19], [-0.033, 3.508, 23.182], [2.775, 3.508, 23.237], [3.831, 7.053, 19.394], [1.258, 1.45, 14.004], [7.586, 0.216, 17.475], [1.154, 1.648, 17.582], [6.584, 0.006, 21.716], [6.326, -0.035, 19.623], [6.322, 9.014, 17.484], [6.727, 9.17, 14.506], [2.775, 0.007, 23.238], [2.478, 3.337, 17.85], [-0.08, 1.762, 21.224], [2.448, 8.757, 21.423], [7.087, 7.02, 15.858], [9.171, 5.257, 22.812], [6.584, 3.508, 21.715], [5.169, 1.762, 21.231], [10.25, 1.715, 19.088], [0.811, 5.713, 17.16], [2.774, 7.007, 23.236], [10.184, 8.783, 19.038], [2.447, 5.257, 21.425], [3.258, 1.248, 13.27], [9.056, 2.206, 13.758], [6.534, 1.871, 17.96], [3.352, 5.196, 17.702], [3.72, 0.167, 15.402], [2.448, 10.322, 17.459], [4.406, 2.706, 14.904], [10.294, 1.993, 15.547], [5.149, 8.164, 15.378], [7.542, 0.627, 13.722], [1.772, 3.622, 15.988], [9.113, 9.305, 13.375], [2.801, 3.418, 12.382], [0.353, 2.872, 12.516], [8.938, 4.174, 11.828], [8.395, 4.95, 13.819], [6.85, 3.865, 14.795], [2.033, 6.319, 12.458], [8.869, 8.434, 17.31], [9.473, 7.005, 14.34]]}, "notes_on_the_results": {"known_limit": "Where our DFT code holds a lanthanide's 4f shell in the core, it uses pslibrary's PAW files with an added f projector. That projector was set by agreement with VASP, so a repeat in VASP isn't wholly independent. "}, "run_times": ["melt and quench of 2 cells with the learned potential PET-MAD, 64 runs (164 atoms): 2,118 to 5,476 s each on 4 vCPUs (AMD EPYC, Intel Xeon).", "r²SCAN relaxation in VASP, 128 runs (164 atoms): 1,031 to 5,583 s each on 16 vCPUs (AMD EPYC, Intel Xeon).", "HSE06 single point in VASP, 4 runs (164 atoms): 1,487 to 2,239 s each on 16 vCPUs (AMD EPYC)."]}